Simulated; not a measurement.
{"formula": "TiCoPtGa", "space_group": "F-43m", "property": "magnetocrystalline anisotropy and orbital moments", "method": {"name": "r²SCAN with spin–orbit coupling, by second variation with a local stand-in for r²SCAN's exchange–correlation kernel in the spins' response", "program": "dft", "known_error": "On 20 ferromagnetic metals in our tests, given their measured structures and orders, it had the measured easy direction for 15 and the anisotropy constant within a factor of two for 10, but another order can reverse its sign."}, "notes": ["These values belong to the calculated collinear order, which may well not be the real one, and another order would have others.", "The finest k-mesh has 5,832 points, with 44 empty bands and a smearing of 0.1 eV.", "By its cubic symmetry the crystal has no anisotropy of second order.", "The remaining notes are on the crystal's structure and ground state.", "r²SCAN can give a metal moments that are too large, or that the real one lacks, and can choose the wrong order."], "caution": "Some of these results are doubtful; see the notes after them.", "structure": {"cell": {"a": 6.072}, "sites": [["Ti", "4a", 0, 0, 0], ["Co", "4c", 0.25, 0.25, 0.25], ["Pt", "4d", 0.75, 0.75, 0.75], ["Ga", "4b", 0.5, 0.5, 0.5]], "relaxed_in": "r²SCAN", "starting_structure": "a calculated one from the Alexandria database"}, "values": {"anisotropy_constant_MJ_per_m3": null}, "ground_state": {"method": "r²SCAN", "program": "dft", "energy_above_hull_meV_per_atom": 0, "magnetic_order": "ferromagnetic"}, "notes_on_the_results": {"notes": ["The cell in which it was calculated lacks the crystal's cubic symmetry, so the constant below is only that cell's error, and isn't given as a value.", "Spin–orbit coupling is added to the collinear state by second variation. In r²SCAN the spin moments within atomic spheres are Ti 0.12, Co 1.71, Pt 0.18 μB. The net spin moment gives μ₀M = 0.42 T.", "The spins come out lying in the plane at right angles to b. Along b they cost 0.0002 meV per magnetic atom more, so K = −0.0007 MJ/m³, to within about 0.0390 from the k-points and their smearing. K is too near its error, so which direction is easier isn't settled.", "In meV per magnetic atom, the energy along a less that along b is made of −0.0002 from spin–orbit coupling in second variation and +0.0000 from the dipolar fields of every atom's moment (without a sample's shape). Half the change in each element's spin–orbit energy is Ti +0.0000, Co +0.0000, Pt −0.0002, Ga +0.0000. That splits what two elements cause together equally between them, and would add up to the first part if second order were exact.", "Orbital moments within atomic spheres, in second variation, with the spins along b and then along a, and positive where parallel to the atom's spin: Ti 0.011 and 0.011; Co 0.029 and 0.029; Pt 0.017 and 0.017 μB.", "The anisotropy field 2|K|/M would be 0.0041 T, but no field, magnetic hardness or energy product is given as a value, since K's sign isn't settled.", "The DFT code's own check of how the spins respond is poor here, so second variation may be far off a self-consistent result.", "The remaining notes are on the crystal's structure and ground state.", "The crystal's relaxation moved far from the starting structure.", "The crystal's relaxation began in space group I-4m2 with 4 atoms in the primitive cell, and ended within 0.03 Å of the higher symmetry of space group F-43m."]}, "run_times": {"this_property": ["r²SCAN single point with force-theorem magnetic anisotropy, 2 runs (4 atoms, 9×9×9 k-mesh, spin-polarised): 94 s and 5.5 min (18×18×18 k-mesh for the non-self-consistent bands) on 4 vCPUs (Intel Xeon).", "pymatgen, Ewald sums of magnetic dipoles: 1 s on 4 vCPUs (Intel Xeon).", "Together these used 28 vCPU-minutes."]}}